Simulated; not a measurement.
{"formula": "TiTaN", "space_group": "P3m1", "property": "electron–phonon coupling and superconductivity", "method": {"name": "Harmonic phonons and their coupling to the electrons by linear response in PBEsol, with spin–orbit coupling, and then the isotropic Eliashberg equations, with an assumed μ* of 0.13, the conventional value (arXiv:cond-mat/9604124), which we take at the phonons' root mean square energy", "program": "dft", "known_error": "In our tests on 11 heavy superconductors it gave 0.4 to 3.4 times the measured transition temperatures, and typically 0.8 times."}, "notes": ["The mesh of phonons stands for a supercell 11 Å wide. The electrons' smearing of 0.4 eV, with which the phonons were calculated, can hide a weak charge-density wave. For the sums over the Fermi surface, the phonons and their coupling were interpolated onto a much denser mesh.", "A transition temperature of zero means that none was found down to 0.1 K.", "It's in PBEsol since we don't run r²SCAN's linear response with spin–orbit coupling."], "caution": "Some of these results are doubtful; see the notes after them.", "structure": {"cell": {"a": 3.026, "c": 4.837}, "sites": [["Ti", "1a", 0, 0, 0], ["Ta", "1b", "1/3", "2/3", 0.4926], ["N", "1c", "2/3", "1/3", 0.7601]], "relaxed_in": "r²SCAN", "starting_structure": "a calculated one from the Alexandria database"}, "values": {"electron_phonon_coupling_lambda": 0.2, "lambda_by_the_element_that_moves": {"Ti": 0.07, "Ta": 0.09, "N": 0.04}, "three_lowest_branches_share_of_lambda_percent": 46, "most_strongly_coupled_share_of_the_zone_that_gives_half_of_lambda_percent": 27, "superconducting_temperature_K": 0.0, "superconducting_temperature_at_other_mu_star_K": {"0.10": 0, "0.16": 0}, "superconducting_temperature_anisotropic_K": 0.0, "sommerfeld_coefficient_with_phonon_enhancement_mJ_per_K2_per_mol_of_formula_units": 2.2, "states_of_both_spins_at_fermi_level_per_eV_per_atom": 0.26, "plasma_energy_eV": 3.0, "root_mean_square_fermi_speed_1e6_m_per_s": 0.41, "coupling_weighted_logarithmic_mean_phonon_energy_meV": 25, "coupling_weighted_root_mean_square_phonon_energy_meV": 38, "lambda_times_mean_square_phonon_energy_meV2": 290, "phonon_energy_below_which_half_of_lambda_lies_meV": 23, "highest_phonon_energy_meV": 74}, "ground_state": {"method": "r²SCAN", "program": "dft", "energy_above_hull_meV_per_atom": 42, "magnetic_order": "none"}, "notes_on_the_results": {"notes": ["The values aren't for the structure given, but for the one to which it relaxes again in PBEsol without spin–orbit coupling, where its volume is 1.5% smaller.", "With an eighth of the points on the mesh for the Fermi surface, λ comes out 2% higher. The full mesh's density of states is within 3% of the converged one. The phonons' own mesh wasn't refined. At q = (0, 0, 0.5) and q = (0.5, 0, 0.5) in the reciprocal axes of the cell that is given, where a distortion would double the primitive cell, the phonons are merely interpolated, so an instability there could be missed."]}, "run_times": {"this_property": ["PBEsol single point (3 atoms, 320 k-points): 3 s on 4 vCPUs (AMD EPYC 9R45).", "PBEsol relaxation, 2 runs (3 atoms): 5 s (1,176 k-points, 6 steps) and 19 s (6,776 k-points, 5 steps) on 4 vCPUs.", "PBEsol+SOC DFPT electron–phonon coupling with its ground state, Boltzmann resistivity and Eliashberg equations (3 atoms, 972 k-points, 36-point q-mesh, 18,432-point fine k- and q-mesh): 54 min on 60 vCPUs (AMD EPYC).", "Together these used 54 vCPU-hours."]}}